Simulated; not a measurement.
{"material": "amorphous Al₆₆Si₂₄Y₁₀ oxide", "family": "amorphous high-κ oxides", "design": {"base": "Al", "second": "Si", "second_percent": 24, "third": "Y", "third_percent": 10, "fourth": null, "fourth_percent": 0, "nitrogen": 0}, "nominal_atomic_percent": {"Al": 25.19, "O": 61.83, "Si": 9.16, "Y": 3.82}, "method": "One cell of this glass, which learned potentials quenched from the melt and DFT then relaxed. One cell's values scatter about the glass's. Springs kept the hot anions from pairing. So fast a quench leaves more disorder than a real glass has, and the composition may really crystallise or unmix. VASP then calculated the cells in r²SCAN+rVV10 at one k-point, without spin. A cell counts as relaxed if no force is over 0.15 eV/Å. A learned potential proposes how the ions follow a strain or a field, and directions in which it slides are pinned. That can leave one cell's modulus a fifth too high. The moduli are Voigt's averages, an upper bound. Neighbours are counted within 1.32 times the cation's usual distance to its three nearest anions, and their means are over the cations. The mean bond length averages each kind of bond's median. The formation energy is from the elements' crystals and molecules, whose runs had their own cutoff and k-meshes, with no correction. The electrons' responses are plain r²SCAN's. The spectrum is of independent electrons on a finer mesh, with the empty bands raised by HSE06's shift. Tauc's line is fitted where α is 30,000 to 200,000 per cm, and no gap is given where it ends well below the cells' lowest transitions. The index is at 633 nm, from ε∞ in a finite field, with that spectrum's dispersion.", "check_against_measurements": {"summary": "Against measurements on dense films and bulk glasses of oxides and oxynitrides, this method's mean error, and its root-mean-square error in a change, were: density 1% low and 5% (45 cases); Young's modulus 18% low and 21% (29 cases); index 1% high and 3% (34 cases); dielectric constant κ 3% low and 37% (76 cases); Tauc gap 13% low and 23% (31 cases, and 1 with no value). Over amorphous materials of all sorts, they were 1% high and 2% for 50 bond lengths, and 1% high and 13% for 53 coordination numbers. No formation energy or thermal conductivity was compared.", "properties": {"density": {"bar": "met", "least_change_taken_as_resolved": "12%"}, "Young's modulus": {"bar": "missed, with an error in a change of 21% (23% among films), against a bar of 11% and 64% for predicting no change", "least_change_taken_as_resolved": "26%"}, "refractive index": {"bar": "missed, with an error in a change of 4.1% among films, against a bar of 3.5% and 19% for predicting no change", "least_change_taken_as_resolved": "7%"}, "dielectric constant κ": {"bar": "missed, with an error in a change of 37% (45% among films), against a bar of 15% and 90% for predicting no change", "least_change_taken_as_resolved": "57%"}, "Tauc gap": {"bar": "missed, with an error in a change of 23%, against a bar of 9% and 39% for predicting no change", "least_change_taken_as_resolved": "26%"}, "mean bond length": {"bar": "missed, with an error in a change of 2.7% among films, against a bar of 2% and 22% for predicting no change", "least_change_taken_as_resolved": "4%"}, "mean coordination number": {"bar": "missed, with an error in a change of 13% (15% among films), against a bar of 10% and 69% for predicting no change", "least_change_taken_as_resolved": "17%"}}}, "atoms_in_the_cell": {"Al": 26, "O": 63, "Si": 9, "Y": 4}, "density_g_per_cm3": 3.25, "youngs_modulus_gpa": 120.762, "mean_coordination": 4.641, "mean_bond_length_angstrom": 1.859, "formation_energy_ev_per_atom": -3.212, "static_dielectric_constant": 9.277, "refractive_index": 1.672, "tauc_gap_ev": 6.194, "bulk_modulus_gpa": 87.776, "shear_modulus_gpa": 47.518, "electronic_dielectric_constant": 2.755, "hse06_gap_between_levels_at_gamma_ev": 5.755, "failures": [], "structure_from_the_learned_potential": {"cubic_cell_side_angstrom": 10.589, "positions_angstrom": {"Al": [[3.295, 4.174, 4.682], [10.503, 3.054, 9.011], [8.529, 1.275, 5.495], [6.667, 8.296, 0.41], [6.571, 0.125, 9.825], [4.437, 5.016, 7.287], [10.494, 5.16, 3.196], [4.563, 2.031, 8.505], [5.166, 2.756, 2.865], [0.766, 1.973, 5.079], [9.541, 8.292, 2.36], [6.144, 9.605, 5.301], [6.141, 2.848, 5.721], [3.484, 1.063, 5.754], [2.987, 4.587, 9.725], [7.659, 4.332, 3.384], [8.907, 4.37, 6.25], [5.09, 6.399, 9.761], [6.468, 6.043, 5.336], [1.396, 4.126, 6.642], [2.398, 7.833, 8.786], [0.834, 7.404, 0.822], [7.126, 7.739, 3.461], [1.368, 9.613, 4.258], [1.447, 1.052, 7.995], [3.394, 8.254, 1.05]], "O": [[7.956, 2.95, 5.875], [9.635, 1.502, 1.422], [6.333, 7.764, 5.119], [7.069, 3.895, 9.764], [3.439, 3.383, 2.908], [3.642, 8.754, 8.044], [7.251, 9.121, 9.566], [9.26, 6.032, 8.727], [5.158, 0.255, 8.67], [3.784, 9.591, 2.019], [0.784, 1.612, 9.499], [7.737, 7.888, 1.759], [5.528, 4.669, 5.915], [3.221, 6.308, 9.306], [0.992, 6.213, 4.126], [2.939, 4.939, 6.359], [9.841, 1.644, 4.416], [8.824, 8.009, 3.978], [0.613, 3.685, 2.312], [1.082, 7.107, 7.844], [6.162, 2.574, 7.631], [7.715, 1.361, 9.43], [1.135, 4.418, 8.573], [2.386, 3.684, 0.451], [10.496, 5.078, 6.592], [6.43, 3.23, 3.986], [5.086, 2.199, 10.202], [1.911, 1.438, 1.84], [10.111, 8.614, 0.666], [0.584, 6.154, 10.249], [4.491, 10.235, 5.969], [4.303, 2.554, 5.32], [9.922, 3.712, 10.53], [6.868, 5.901, 3.573], [9.209, 4.745, 4.357], [6.088, 9.338, 3.398], [0.811, 2.375, 6.924], [4.722, 4.843, 10.527], [9.334, 0.457, 6.814], [5.451, 6.259, 8.012], [1.977, 0.645, 4.917], [7.953, 5.9, 6.319], [10.16, 6.496, 2.01], [2.56, 8.328, 4.309], [2.311, 7.117, 1.964], [4.901, 7.742, 0.36], [0.387, 9.44, 2.808], [0.881, 9.999, 7.934], [8.725, 4.105, 1.998], [3.571, 5.793, 3.944], [0.281, 9.178, 5.563], [2.077, 8.512, 10.453], [8.949, 3.31, 8.083], [3.862, 3.718, 8.403], [6.916, 0.629, 5.297], [6.133, 3.533, 1.632], [1.608, 3.509, 4.872], [3.154, 1.281, 7.535], [6.243, 9.105, 7.125], [6.133, 10.131, 0.907], [6.907, 6.648, 10.147], [9.254, 8.427, 7.262], [5.023, 1.083, 2.86]], "Si": [[2.437, 6.878, 3.654], [7.512, 2.736, 8.654], [2.194, 2.987, 1.861], [0.289, 5.947, 8.648], [10.189, 9.71, 6.964], [4.809, 9.687, 7.543], [9.838, 3.047, 1.414], [5.735, 3.59, 0.104], [5.236, 10.225, 2.291]], "Y": [[7.472, 7.465, 8.067], [9.99, 7.106, 5.621], [8.773, 5.734, 0.261], [0.544, 0.096, 0.831]]}}, "structure_relaxed_by_dft": {"cubic_cell_side_angstrom": 10.58, "positions_angstrom": {"Al": [[3.287, 4.172, 4.673], [10.498, 3.048, 9.009], [8.521, 1.281, 5.487], [6.658, 8.291, 0.414], [6.567, 0.122, 9.822], [4.416, 5.034, 7.28], [10.49, 5.148, 3.196], [4.553, 2.037, 8.498], [5.167, 2.762, 2.866], [0.764, 1.969, 5.068], [9.53, 8.284, 2.363], [6.14, 9.59, 5.302], [6.129, 2.875, 5.725], [3.489, 1.065, 5.736], [2.97, 4.588, 9.711], [7.674, 4.325, 3.404], [8.901, 4.364, 6.273], [5.075, 6.405, 9.746], [6.464, 6.04, 5.346], [1.402, 4.116, 6.638], [2.378, 7.83, 8.765], [0.828, 7.389, 0.819], [7.121, 7.734, 3.468], [1.381, 9.604, 4.249], [1.454, 1.042, 7.99], [3.38, 8.263, 1.036]], "O": [[7.944, 2.952, 5.876], [9.621, 1.487, 1.415], [6.327, 7.755, 5.127], [7.061, 3.895, 9.75], [3.433, 3.372, 2.904], [3.628, 8.755, 8.04], [7.255, 9.115, 9.567], [9.239, 6.019, 8.723], [5.154, 0.258, 8.671], [3.776, 9.588, 2.018], [0.786, 1.604, 9.491], [7.724, 7.885, 1.767], [5.519, 4.673, 5.923], [3.208, 6.306, 9.284], [1.003, 6.204, 4.119], [2.929, 4.948, 6.343], [9.829, 1.651, 4.402], [8.821, 8.005, 3.983], [0.615, 3.673, 2.311], [1.07, 7.1, 7.82], [6.151, 2.572, 7.62], [7.708, 1.357, 9.419], [1.145, 4.404, 8.571], [2.377, 3.691, 0.451], [10.494, 5.074, 6.619], [6.428, 3.234, 3.99], [5.06, 2.207, 10.197], [1.902, 1.424, 1.82], [10.09, 8.596, 0.661], [0.581, 6.148, 10.228], [4.492, 10.231, 5.962], [4.297, 2.565, 5.313], [9.908, 3.704, 10.522], [6.889, 5.893, 3.592], [9.22, 4.741, 4.376], [6.069, 9.319, 3.399], [0.822, 2.366, 6.914], [4.709, 4.853, 10.517], [9.353, 0.469, 6.802], [5.441, 6.27, 8.0], [1.981, 0.646, 4.902], [7.944, 5.887, 6.327], [10.157, 6.486, 2.013], [2.577, 8.321, 4.306], [2.31, 7.119, 1.956], [4.883, 7.769, 0.322], [0.393, 9.42, 2.805], [0.887, 9.978, 7.943], [8.728, 4.099, 2.013], [3.585, 5.781, 3.928], [0.302, 9.167, 5.559], [2.059, 8.506, 10.436], [8.949, 3.307, 8.07], [3.852, 3.723, 8.387], [6.93, 0.602, 5.289], [6.128, 3.536, 1.631], [1.602, 3.507, 4.866], [3.159, 1.28, 7.523], [6.237, 9.094, 7.126], [6.127, 10.126, 0.91], [6.892, 6.639, 10.153], [9.247, 8.423, 7.248], [5.026, 1.087, 2.876]], "Si": [[2.447, 6.871, 3.644], [7.506, 2.733, 8.642], [2.19, 2.975, 1.854], [0.28, 5.931, 8.62], [10.191, 9.7, 6.955], [4.803, 9.681, 7.54], [9.83, 3.034, 1.417], [5.722, 3.597, 0.104], [5.23, 10.221, 2.296]], "Y": [[7.473, 7.458, 8.066], [9.993, 7.092, 5.62], [8.763, 5.729, 0.263], [0.532, 0.078, 0.805]]}}, "run_times": ["melt and quench on the learned potential PET-MAD-S 1.6 (with VASP's single points, to correct its pressure), 6 runs (97 to 102 atoms): 4,506 to 7,490 s each on 4 vCPUs (AMD EPYC).", "r²SCAN+rVV10 relaxation in VASP, 6 runs (97 to 102 atoms): 192 to 434 s each on 16 vCPUs (AMD EPYC, Intel Xeon).", "r²SCAN response to a field in VASP, 4 runs (97 to 102 atoms): 575 to 1,531 s each on 16 vCPUs (AMD EPYC, Intel Xeon).", "r²SCAN+rVV10 force constants in VASP, 4 runs (97 to 102 atoms): 325 to 659 s each on 16 vCPUs (AMD EPYC).", "r²SCAN+rVV10 elastic constants in VASP, 6 runs (97 to 102 atoms): 473 to 1,046 s each on 16 vCPUs (AMD EPYC, Intel Xeon).", "HSE06 levels in VASP, 4 runs (97 to 102 atoms): 126 to 189 s each on 16 vCPUs (AMD EPYC, Intel Xeon).", "r²SCAN optical spectrum in VASP, 4 runs (97 to 102 atoms): 297 to 599 s each on 16 vCPUs (AMD EPYC, Intel Xeon)."]}